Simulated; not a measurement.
{"formula": "Li3Ca2PaS6", "space_group": "C2/m", "property": "electric field gradients and quadrupole couplings", "method": {"name": "r²SCAN", "program": "dft", "known_error": "In our tests on 74 crystals, 83 quadrupole couplings of various elements lay typically 10% from the measured ones, and within 25% four times in five, though small ones can be far off."}, "notes": ["The gradients are for atoms at rest. Vzz is the tensor's principal value of largest size. A coupling is the size of eQVzz/h, for the isotope's tabulated quadrupole moment Q (Stone, IAEA, INDC(NDS)-0833, 2021). A site's number counts its element's sites in the structure's order. The gradients are calculated with harder PAW data than usual, which can change the gradients at elements other than Pa by about a tenth.", "Spin–orbit coupling is left out, which can move the gradients at and beside Pa. In our tests it moved some heavy elements' by next to nothing, and Bi's in Bi₂Se₃ by over half.", "The remaining notes are on the crystal's structure and ground state.", "Few compounds of Pa have been made, so a missing competing phase is likelier than usual.", "The gap in r²SCAN is typically 20 to 30% too narrow, by our tests."], "caution": "Some of these results are doubtful; see the notes after them.", "structure": {"cell": {"a": 6.841, "b": 11.918, "c": 6.55, "beta": 110.07}, "sites": [["Li", "2a", 0, 0, 0], ["Li", "4g", 0, 0.346, 0], ["Ca", "4h", 0, 0.168, 0.5], ["Pa", "2d", 0, 0.5, 0.5], ["S", "4i", 0.2634, 0, 0.7461], ["S", "8j", 0.2394, 0.3429, 0.7519]], "relaxed_in": "r²SCAN", "starting_structure": "a calculated one from the Alexandria database"}, "values": {"sites": {"Li1": {"Vzz_1e21_V_per_m2": 0.061, "asymmetry": 0.18, "isotope": "7Li", "quadrupole_coupling_size_MHz": 0.059, "highest_NQR_line_MHz": 0.03}, "Li2": {"Vzz_1e21_V_per_m2": -0.044, "asymmetry": 0.2, "isotope": "7Li", "quadrupole_coupling_size_MHz": 0.042, "highest_NQR_line_MHz": 0.021}, "Ca": {"Vzz_1e21_V_per_m2": 0.69, "asymmetry": 0.36, "isotope": "43Ca", "quadrupole_coupling_size_MHz": 0.68, "highest_NQR_line_MHz": 0.144}, "Pa": {"Vzz_1e21_V_per_m2": 2.5, "asymmetry": 0.52, "Vzz_axis": "at 57° to its shortest bond (to S)"}, "S1": {"Vzz_1e21_V_per_m2": 0.84, "asymmetry": 0.72, "isotope": "33S", "quadrupole_coupling_size_MHz": 1.42, "highest_NQR_line_MHz": 0.767}, "S2": {"Vzz_1e21_V_per_m2": -0.68, "asymmetry": 0.95, "isotope": "33S", "quadrupole_coupling_size_MHz": 1.15, "highest_NQR_line_MHz": 0.655}}}, "ground_state": {"method": "r²SCAN", "program": "dft", "energy_above_hull_meV_per_atom": 0, "magnetic_order": "none"}, "notes_on_the_results": {"notes": ["Where the asymmetry is near 1, Vzz's sign and axis say little."]}, "run_times": {"this_property": ["r²SCAN single point with electric field gradients (12 atoms, 180 k-points, 800 eV cutoff): 78 s on 4 vCPUs (Intel Xeon)."]}}